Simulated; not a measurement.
{"formula": "BaAs3", "space_group": "C2/m", "property": "dilute substitutional solute", "of": {"solute": "Mn"}, "method": {"name": "r²SCAN+rVV10 supercell, relaxed in a fixed cell and corrected for its strain", "program": "dft", "known_error": "In pure non-magnetic metals, plain r²SCAN missed 22 measured heats of solution by 0.13 eV on average and up to 0.5, 32 changes of volume by 0.6 Å³ and up to 3.8, with transition metals' the worst, and 18 bindings with a vacancy by 0.07 eV and up to 0.2, and all three heats at saturation were 0.3 to 0.7 eV too high; no compound was checked."}, "notes": ["One atom of Mn took the place of one of As or Ba in a supercell of 48 atoms that repeats every 10.2 Å, and the atoms were relaxed in the fixed cell. Each of three unlike sites was calculated.", "An element's sites are numbered in the order in which the structure lists them."], "caution": "The crystal's structure or ground state is in some doubt; see the notes after the results.", "values": {"replaces": "As", "site": ["As", "4i", 0.4953, 0, 0.2027], "heat_of_solution_from_its_element_eV": 0.48, "chemical_potential_of_the_replaced_atom_for_that_heat_from_its_element_eV": -0.2, "heat_of_solution_at_saturation_eV": 1.48, "change_of_volume_Å3_per_solute_atom": 3.5, "solute_moment_μB": 4.1}, "structure": {"cell": {"a": 10.164, "b": 7.783, "c": 6.046, "beta": 113.39}, "sites": [["Ba", "4i", 0.1634, 0, 0.3371], ["As", "4i", 0.4953, 0, 0.2027], ["As", "8j", 0.1391, 0.2348, 0.8173]], "relaxed_in": "r²SCAN+rVV10", "starting_structure": "a calculated one from the Materials Project"}, "ground_state": {"method": "r²SCAN+rVV10", "program": "dft", "energy_above_hull_meV_per_atom": 0, "magnetic_order": "none"}, "notes_on_the_results": {"notes": ["Its heat of solution on As1 is 0.48 eV, counted from antiferromagnetic δ-Mn (space group Im-3m, lower in r²SCAN+rVV10 than its usual form). That is for the growth of the host that favours the solute most, with a chemical potential, counted from the element at 0 K, of −0.20 eV for As, in equilibrium with solid BaAs₂ from the Materials Project. The heat would be 0.76 eV on Ba and 1.47 eV on As2, in the growth that favours each. So those differences needn't be site preferences. The Mn prefers the site of As1 to that of Ba by 0.78 eV where the host is grown poorest in As, and the site of As1 to that of Ba by 0.12 eV where it is poorest in Ba. At saturation the heat on As1 is 1.48 eV, with chemical potentials, counted from the elements at 0 K, of −1.01 eV for Mn and −0.20 eV for As, in equilibrium with solid BaAs₂ from the Materials Project and solid BaMn₂As₂ from the Materials Project. The higher the heat at saturation, the less dissolves.", "With the Mn on As1, relaxing moves the nearest atoms: 3 As by between 0.22 Å inwards and 0.20 Å outwards. The Mn ends 0.33 Å off the site, and as nearest neighbours has 3 As at 2.48 Å. By the cell's stress and the host's bulk modulus, each atom of Mn would swell the crystal by 3.5 Å³, or 13% of a mean atom's volume. The Mn has a moment of 4.08 μB. A real solute's may fluctuate or be screened, which this calculation can't show, and its size and heat depend on it. The cell has a net moment of 4.84 μB, along the solute's.", "On Ba the Mn would change the volume by −6.9 Å³, ends 1.12 Å off the site, has a moment of 4.04 μB, and has 5 As at 2.60 to 2.66 Å. On As2 it would change the volume by +1.0 Å³, ends 1.28 Å off the site, has a moment of 3.88 μB, and has 4 As at 2.44 to 2.76 Å.", "No site between the atoms was calculated. Each cell was relaxed again after the Mn had been pushed 0.3 Å off its place, so that no symmetry could hold it. That gained no more than 0.02 eV. A lower form may still have been missed. Zero-point motion and the entropy of vibrations are left out.", "The remaining notes are on the crystal's structure and ground state.", "Learned potentials relaxed some other structures of this formula and put them higher, and DFT didn't calculate them, so one may still be lower."]}, "run_times": {"this_property": ["Choice of a supercell: 2 s on 16 vCPUs (Intel Xeon).", "r²SCAN+rVV10 single point, 9 runs: from 13 s (8 atoms, 720 k-points) to 8.5 min (48 atoms, 120 k-points, spin-polarised) on 16 vCPUs (AMD EPYC), summing to 23 min.", "r²SCAN+rVV10 relaxation in a fixed cell, 12 runs (48 atoms, 20 k-points): from 55 s (5 steps) to 5.3 min (spin-polarised, 10 steps) on 16 vCPUs (AMD EPYC), summing to 34 min.", "Together these used 15 vCPU-hours.", "Its runs, timed or not, include those on the perfect crystal, but not any shared ones behind its elements' energies and its competing phases."]}}